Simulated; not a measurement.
{"formula": "Ta3NbMoS10", "space_group": "R3m", "property": "magnetic ground state among collinear orders", "method": {"name": "r²SCAN+rVV10", "program": "dft", "known_error": "On metals with no moment on V to Ni or in an f shell in our tests, it told rightly whether a magnet has a net moment or is an antiferromagnet in 4 of 7, gave moments to 7 of 18 that have no magnetic order, and made weak magnets' moments several times too large. Its competing phases and elements may have used any of our builds. Put on one zero, their energies agreed within 0.13 meV per atom in nine of ten, but about one magnetic run in fifty ended in another state."}, "notes": ["The moments are spins alone, and a site's is that within a sphere whose radius is about 0.4 of its atom's shortest bond.", "A label such as Ta1 counts that element's sites, in the structure's order.", "The values with spin–orbit coupling rest on a further run, with no atom moved and the spins started along c. All the others leave it out.", "r²SCAN+rVV10 can give a metal moments that are too large, or that the real one lacks, and can choose the wrong order."], "caution": "Some of these results are doubtful; see the notes after them.", "structure": {"cell": {"a": 3.298, "c": 92.079}, "sites": [["Ta", "3a", 0, 0, 0], ["Ta", "3a", 0, 0, 0.2009], ["Ta", "3a", 0, 0, 0.4004], ["Nb", "3a", 0, 0, 0.8006], ["Mo", "3a", 0, 0, 0.6003], ["S", "3a", 0, 0, 0.1168], ["S", "3a", 0, 0, 0.151], ["S", "3a", 0, 0, 0.3163], ["S", "3a", 0, 0, 0.3503], ["S", "3a", 0, 0, 0.5172], ["S", "3a", 0, 0, 0.5512], ["S", "3a", 0, 0, 0.7167], ["S", "3a", 0, 0, 0.7507], ["S", "3a", 0, 0, 0.9172], ["S", "3a", 0, 0, 0.9501]], "relaxed_in": "r²SCAN+rVV10", "starting_structure": "a calculated one, made by putting other elements into a structure from the Materials Project or the Crystallography Open Database and relaxing it with the learned potential PET-OMat"}, "values": {"magnetic_order": "antiferromagnetic", "kind_of_order_is_decided_in_this_method": true, "net_moment_μB_per_formula_unit": 0.0, "site_moments_μB": {"Ta1": [0.31, -0.31, 0.09, -0.09], "Ta2": [0.31, -0.31, 0.09, -0.09], "Ta3": [0.32, -0.32, 0.09, -0.09], "Nb": [0.42, -0.42, 0.12, -0.12]}, "with_spin_orbit": {"sizes_of_spin_moments_μB": {"Ta": {"from": 0.09, "to": 0.31}, "Nb": {"from": 0.12, "to": 0.41}}}, "without_it_on_the_same_k_points": {"sizes_of_spin_moments_μB": {"Ta": {"from": 0.09, "to": 0.32}, "Nb": {"from": 0.12, "to": 0.42}}}, "list_of_orders": [{"order": "the ground state's order (spins opposed in all of the Ta1–Ta1 pairs at 5.71 Å and all of the Ta1–Ta3 pairs at 6.44 Å)", "energy_meV_per_magnetic_atom": -43}, {"order": "parallel spins (0.4 μB on Nb)", "energy_meV_per_magnetic_atom": -15.7}, {"order": "spins opposed in none of the Ta1–Ta1 pairs at 5.71 Å and all of the Ta1–Ta3 pairs at 6.44 Å (0.1 μB on Nb)", "energy_meV_per_magnetic_atom": -4.5}, {"order": "parallel spins (no moment on Ta and 0.5 μB on Nb)", "energy_meV_per_magnetic_atom": 0}]}, "ground_state": {"method": "r²SCAN+rVV10", "program": "dft", "energy_above_hull_meV_per_atom": 10}, "notes_on_the_results": {"notes": ["By their coarse meshes of k-points, the list's energies can be several meV off.", "Spins are parallel out to 3.30 Å, and opposed in all of the Nb–Nb pairs at 5.71 Å and in all of the Ta1–Ta1 pairs at 5.71 Å. The spins form alternating (101) layers, 1.7 to 2.0 Å apart.", "This is the lowest state found from 17 collinear starts. The list's distances and energies, per magnetic atom, are from rougher runs with fewer k-points, on the structure relaxed from parallel spins. With the two compared states relaxed and with the full k-points, this state lies 30 meV per magnetic atom below the state that is the list's zero. The list leaves out further states, from 0.0 up. The atoms that count as magnetic here are half of the Ta and half of the Nb.", "In its magnetic order, a distortion shifts atoms by up to 0.01 Å, which is averaged out in the structure that is given.", "The ground state's bands, in r²SCAN+rVV10, touch or overlap only slightly, and that functional can close a real gap."]}}